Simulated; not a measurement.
{"formula": "Ho3Pt2Ga9", "space_group": "Immm", "property": "vacancy", "of": {"defect": "Ga vacancy", "site": ["Ga", "2d", 0.5, 0, 0.5], "charge": 0}, "method": {"name": "r²SCAN supercell, relaxed in a fixed cell", "program": "our DFT code", "known_error": "In 25 pure metals the vacancy's energy was 0.3 eV from the measured one on average and up to 1.1 eV off; no alloy or metallic compound was checked, and of magnetic compounds only two oxides, whose O vacancies were 0.3 and 0.9 eV too high."}, "notes": ["It is in a supercell of 56 atoms that repeats every 10.0 Å.", "The 4f electrons of Ho are held in the core, so their moments are left out, and their number can't change beside a vacancy.", "In the compound the chemical potential of Ga is at most its element's, and wherever it is lower, the vacancy costs less by as much.", "An element's sites are numbered in the order in which the structure lists them.", "The values leave out spin–orbit coupling.", "The remaining notes are on the crystal's structure and ground state.", "Ho is calculated as trivalent, with its 4f electrons held in the core, so their moment and levels are left out. Its PAW file is pslibrary's, regenerated with an added f projector that was set by agreement with VASP.", "The ground state's values with spin–orbit coupling are our DFT code's without it, plus the changes that VASP finds in r²SCAN, since our DFT code can't add it with our PAW files that hold 4f electrons in the core."], "structure": {"cell": {"a": 4.165, "b": 9.944, "c": 12.193}, "sites": [["Ho", "2a", 0, 0, 0], ["Ho", "4i", 0, 0, 0.3233], ["Pt", "4h", 0, 0.2266, 0.5], ["Ga", "2d", 0.5, 0, 0.5], ["Ga", "8l", 0, 0.2799, 0.13], ["Ga", "8l", 0, 0.3754, 0.3317]], "relaxed_in": "r²SCAN", "starting_structure": "a calculated one from the Materials Project"}, "values": {"formation_energy_with_its_atom_put_in_its_element_eV": 0.75, "the_same_with_no_atom_moved_eV": 0.97, "element_as": "α-Ga (space group Cmce)", "change_of_net_moment_without_4f_moments_muB": 0.0}, "ground_state": {"method": "r²SCAN", "program": "our DFT code", "energy_above_hull_meV_per_atom": 15, "magnetic_order_without_4f_moments": "none"}, "notes_on_the_results": {"notes": ["Of the sites that DFT relaxed, the cheapest is Ga1. The energy with no atom moved is rough, since it adds the gain by relaxing as found on the relaxation's coarser k-points.", "Relaxing moves the nearest atoms: 4 Ga by 0.16 Å inwards; 4 Ho by 0.03 Å inwards; 4 Pt by 0.03 Å outwards.", "The final run's finer k-points raised the vacancy's energy by 0.13 eV, which is included. A learned potential (PET-OMat) gave DFT its first guesses, and found no other low minimum by pushing the atoms around this vacancy. Also relaxed: Ga3 from the undistorted crystal, 0.56 eV higher (its largest move is Ga's 0.44 Å). That comparison is only on the relaxation's coarser k-points. Ga2 doesn't count, since on relaxing a neighbour moves into the vacancy."]}, "run_times": {"this_property": ["The learned potential PET-OMat, relaxations of a supercell with a vacancy (55 atoms, 3 defect positions): 1.8 min on 16 vCPUs (AMD EPYC).", "Our DFT code, r²SCAN relaxation in a fixed cell, 6 runs (18 k-points): from 37 s (56 atoms, 4 steps) to 2.7 min (55 atoms, 12 steps) on 16 vCPUs (AMD EPYC), summing to 9.0 min.", "Our DFT code, r²SCAN single point, 16 runs: from 20 s (55 atoms, 18 k-points) to 2.2 min (56 atoms, 144 k-points) on 16 vCPUs, summing to 20 min.", "Our DFT code, r²SCAN single point (14 atoms, 72 k-points): 11 s on 4 vCPUs (AMD EPYC).", "Together these used 8.2 vCPU-hours.", "Its runs, timed or not, include those on the perfect crystal, but not any shared ones behind its element's energy."]}}